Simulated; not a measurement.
{"formula": "Sc3Rh2PtGa3", "space_group": "P-62m", "property": "orbital make-up of the electronic states", "method": {"name": "r²SCAN, with Löwdin's projections of the states", "program": "our DFT code", "known_error": "In our tests on 61 crystals, our DFT code and VASP agreed within 0.05 eV on a centre and 1 point on a share nine times in ten, but another choice of orbitals often changes a share by 10 to 60% of itself, and typically moves a centre by 0.1 eV, or by 0.3 for an early metal's d and 0.7 for a metal's p."}, "notes": ["Our DFT code projects the states on free atoms' orbitals, made orthogonal by Löwdin's method, and our own script averages over energy, so counts and shares are approximate.", "A shell's centre is the mean energy of the middle 80% of its filled states, over all its element's atoms, and its marks are the means around their 10% and 90% points. Its count includes its share of the bonds, so a formally empty shell has one too.", "Energies are from the Fermi level, and states are counted down to −12 eV, or −17 for Sc 3d, Ga 4s and Ga 4p. A shell may have gaps between its marks, so its centre is a mean and needn't be a level. Weight in a distant band can pull a mark far out, and the centre too.", "Densities of states are of both spins, and are converged to about 5%, except beside narrow peaks and in dips. Those at the Fermi level are averaged over about 0.1 eV, so beside a steep edge they take in its tail.", "The rest of the states lies in shells that aren't named, such as most elements' outer s, or in no orbital, as between the atoms. Most metals' empty p shells aren't projected on, so their neighbours' counts and shares take in part of that weight.", "The d shell of Sc is wide enough to take in part of the neighbours' states, so its weight in the filled states and at the Fermi level can be too high.", "These states are calculated without spin–orbit coupling, which would split Pt 5d."], "structure": {"cell": {"a": 7.073, "c": 3.523}, "sites": [["Sc", "3f", 0.4016, 0, 0], ["Rh", "2d", "1/3", "2/3", 0.5], ["Pt", "1a", 0, 0, 0], ["Ga", "3g", 0.731, 0, 0.5]], "relaxed_in": "r²SCAN", "starting_structure": "a calculated one from the Open Quantum Materials Database"}, "values": {"filled_shells": {"Sc 3d": {"electrons_per_atom": 1.8, "centre_eV": -2.3, "lower_mark_eV": -5.4, "upper_mark_eV": -0.3}, "Rh 4d": {"electrons_per_atom": 8.4, "centre_eV": -2.66, "lower_mark_eV": -3.8, "upper_mark_eV": -1.3}, "Pt 5d": {"electrons_per_atom": 8.9, "centre_eV": -3.98, "lower_mark_eV": -5.7, "upper_mark_eV": -2.3}, "Ga 4s": {"electrons_per_atom": 1.2, "centre_eV": -6.78, "lower_mark_eV": -8.9, "upper_mark_eV": -2.0}, "Ga 4p": {"electrons_per_atom": 2.3, "centre_eV": -3.06, "lower_mark_eV": -6.2, "upper_mark_eV": -0.4}}, "states_at_the_fermi_level_per_eV_per_atom": 0.64, "mean_states_per_eV_per_atom_in_ranges_from_the_fermi_level": {"−1.5 to 0 eV": 0.52, "−0.3 to 0 eV": 0.55, "0 to 0.3 eV": 0.75, "0 to 1.5 eV": 0.44}, "shares_at_the_fermi_level_percent": {"Sc 3d": 38, "Ga 4p": 33, "Rh 4d": 15, "Pt 5d": 4, "Ga 4s": 2, "the rest": 9}, "states_at_the_fermi_level_per_eV_per_atom_of_its_element": {"Sc 3d": 0.73, "Rh 4d": 0.42, "Pt 5d": 0.22, "Ga 4s": 0.039, "Ga 4p": 0.64}}, "ground_state": {"method": "r²SCAN", "program": "our DFT code", "energy_above_hull_meV_per_atom": 47, "magnetic_order": "none"}, "notes_on_the_results": {"notes": ["Within 1.5 eV of the Fermi level the density of states, per eV and atom and averaged over about 0.1 eV, is highest (0.80) at +0.20 eV. Within 1.5 eV of the Fermi level it is lowest (0.23) at +1.10 eV."]}, "run_times": {"this_property": ["Our DFT code, r²SCAN single point with density of states (9 atoms, 360 k-points, 2,299-point k-mesh for the density of states): 25 s on 16 vCPUs (AMD EPYC)."]}}